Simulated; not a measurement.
{"formula": "NaMnSeS", "space_group": "Pmmn", "property": "Bader charges", "method": {"name": "r²SCAN, with Bader's analysis of the density", "program": "our DFT code", "known_error": "In our tests on over 100 crystals, our DFT code's and VASP's mean charges of an element differed by 0.01 e in the median, and by about 0.3 e at most, in perchlorates, where our DFT code's match a calculation with all the electrons."}, "notes": ["A Bader charge is not an oxidation state: in a salt it's usually smaller, and in an alloy it also counts how the atoms share the space.", "Our own script averages the atoms' charges, and gives any maximum of the density on a bond between two like atoms of a non-metal or metalloid to those atoms.", "The remaining notes are on the crystal's structure and ground state.", "r²SCAN can choose the wrong magnetic order, or give one to a crystal that really has none."], "caution": "The crystal's structure or ground state is in some doubt; see the notes after the results.", "values": {"mean_charges_e": {"Na": 0.85, "Mn": 1.29, "Se": -1.05, "S": -1.09}, "mean_basin_volumes_Å3": {"Na": 9.2, "Mn": 11.1, "Se": 34.4, "S": 26.2}}, "structure": {"origin_choice": 2, "cell": {"a": 3.539, "b": 5.753, "c": 7.96}, "sites": [["Na", "2a", 0.25, 0.25, 0.1374], ["Mn", "2a", 0.25, 0.25, 0.6113], ["Se", "2b", 0.25, 0.75, 0.1706], ["S", "2b", 0.25, 0.75, 0.5848]], "relaxed_in": "r²SCAN", "starting_structure": "a calculated one, made by putting other elements into a structure from the Materials Project or the Crystallography Open Database and relaxing it with the learned potential PET-OMat"}, "ground_state": {"method": "r²SCAN", "program": "our DFT code", "energy_above_hull_meV_per_atom": 1, "magnetic_order": "antiferromagnetic"}, "notes_on_the_results": {"notes": ["The remaining notes are on the crystal's structure and ground state.", "In its magnetic order, a distortion strains the crystal by up to 0.3%, which is averaged out in the structure that is given.", "Without a U, the gap in r²SCAN of a compound with moments on an open d shell can be several times too narrow."]}, "run_times": {"this_property": ["Our DFT code, r²SCAN single point with Bader charges (16 atoms, 128 k-points, spin-polarised): 20 s on 16 vCPUs (Intel Xeon)."]}}